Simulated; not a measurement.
{"formula": "CrFePd14", "space_group": "P4/mmm", "property": "electric field gradients and quadrupole couplings", "method": {"name": "r²SCAN", "program": "our DFT code", "known_error": "In our tests on 74 crystals, none a known magnet or with a U, 83 quadrupole couplings lay typically 10% from the measured ones, but small ones can be far off, and in four salts with nearly degenerate d orbitals Fe's Mössbauer splittings were mostly 1.6 to 3 times too large."}, "notes": ["The gradients are for atoms at rest. Vzz is the tensor's principal value of largest size. A coupling is the size of eQVzz/h, for the isotope's tabulated quadrupole moment Q (Stone, IAEA, INDC(NDS)-0833, 2021). A site's number counts its element's sites in the structure's order.", "The gradients are those of the magnetic state, whose order, uneven filling of the orbitals or slight distortion can give a site a gradient or an asymmetry that the structure's symmetry forbids. Where it makes a site's atoms differ, the largest is given. An NQR line leaves out the hyperfine field of that order, which would split it.", "The remaining notes are on the crystal's structure and ground state.", "r²SCAN puts the magnetic metals Cr, Fe and Co too low in energy beside many of their compounds, so one that has been made can seem unstable, most of all where that element is among its competing phases.", "r²SCAN can give a metal moments that are too large, or that the real one lacks, and can choose the wrong order."], "caution": "Some of these results are doubtful; see the notes after them.", "structure": {"cell": {"a": 5.521, "c": 7.741}, "sites": [["Cr", "1a", 0, 0, 0], ["Fe", "1c", 0.5, 0.5, 0], ["Pd", "1b", 0, 0, 0.5], ["Pd", "1d", 0.5, 0.5, 0.5], ["Pd", "2e", 0, 0.5, 0.5], ["Pd", "2f", 0, 0.5, 0], ["Pd", "8r", 0.251, 0.251, 0.2429]], "relaxed_in": "r²SCAN", "starting_structure": "a calculated one from the Alexandria database"}, "values": {"sites": {"Cr": {"Vzz_1e21_V_per_m2": 1.28, "asymmetry": 0.0, "Vzz_axis": "along c", "isotope": "53Cr", "quadrupole_coupling_size_MHz": 4.65, "highest_NQR_line_MHz": 2.33}, "Fe": {"Vzz_1e21_V_per_m2": -1.57, "asymmetry": 0.0}, "Pd1": {"Vzz_1e21_V_per_m2": -1.91, "asymmetry": 0.0, "isotope": "105Pd", "quadrupole_coupling_size_MHz": 30.4, "highest_NQR_line_MHz": 9.13}, "Pd2": {"Vzz_1e21_V_per_m2": -2.7, "asymmetry": 0.0, "isotope": "105Pd", "quadrupole_coupling_size_MHz": 43.1, "highest_NQR_line_MHz": 12.9}, "Pd3": {"Vzz_1e21_V_per_m2": 0.51, "asymmetry": 0.11, "isotope": "105Pd", "quadrupole_coupling_size_MHz": 8.19, "highest_NQR_line_MHz": 2.45}, "Pd4": {"Vzz_1e21_V_per_m2": -2.58, "asymmetry": 0.27, "isotope": "105Pd", "quadrupole_coupling_size_MHz": 41.1, "highest_NQR_line_MHz": 12.2}, "Pd5": {"Vzz_1e21_V_per_m2": -1.61, "asymmetry": 0.62, "isotope": "105Pd", "quadrupole_coupling_size_MHz": 25.7, "highest_NQR_line_MHz": 7.23}}}, "ground_state": {"method": "r²SCAN", "program": "our DFT code", "energy_above_hull_meV_per_atom": 12, "magnetic_order": "ferrimagnetic"}, "notes_on_the_results": {"notes": ["By Löwdin's projections, Cr's d orbitals hold 4.79 electrons, and dxy + dx²−y² − (dxz + dyz)/2 − dz² is +0.08, with z along the axis of Vzz. These counts move charge from anions to cations, so they compare only between sites with like neighbours, and to about 0.03 electron. A positive imbalance makes Vzz more positive, but uneven p orbitals, which aren't counted, often outweigh it.", "The gradient at Pd1, Pd2, Pd3, Pd4 and Pd5 is what is left of large parts that cancel. In our repeats of gradients over 0.3 × 10²¹ V/m² that passed our other checks, our DFT code's and VASP's sizes differed by over a quarter at 3 of 36 sites of Pd and 12 of 55 of Pt.", "At Fe, Pd1, Pd2, Pd3, Pd4 and Pd5, a coarser mesh of k-points may change the gradient by up to a quarter, or by 0.04 × 10²¹ V/m² where it is small."]}, "run_times": {"this_property": ["Our DFT code, r²SCAN single point with electric field gradients, 2 runs (16 atoms, spin-polarised): 1.9 min (392 k-points) and 2.3 min (768 k-points) on 16 vCPUs (Intel Xeon).", "Our DFT code, r²SCAN single point (16 atoms, 864 k-points, spin-polarised): 4.2 min on 16 vCPUs (Intel Xeon).", "Together these used 2.2 vCPU-hours."]}}